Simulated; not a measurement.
{"formula": "Ag5In2", "space_group": "Cccm", "property": "plasma frequency and Fermi velocity", "method": {"name": "r²SCAN", "program": "The DFT code and BoltzTraP2 26.3.1", "known_error": "In our tests on 28 metals, its plasma frequencies missed the measured ones by 13% in the median and were mostly too high, most of all in the magnets Fe and FeSn, at 1.7 and 2.6 times the measured."}, "notes": ["BoltzTraP2 interpolated the bands from 4726 irreducible k-points. The sums over the Fermi surface are at 300 K, without spin–orbit coupling. The plasma frequency is Drude's, unscreened. All electrons are taken to have one mean free path λ, which isn't calculated. Correlations that make electrons heavier are left out."], "structure": {"cell": {"a": 7.03, "b": 12.709, "c": 6.004}, "sites": [["Ag", "4a", 0, 0, 0.25], ["Ag", "8h", 0, 0.228, 0.25], ["Ag", "8l", 0.2136, 0.3801, 0], ["In", "8l", 0.1957, 0.6059, 0]], "relaxed_in": "r²SCAN", "starting_structure": "a calculated one from the Alexandria database"}, "values": {"plasma_frequency_eV": 7.0, "rms_fermi_velocity_1e5_m_per_s": 10.9, "resistivity_times_mean_free_path_1e-16_ohm_m2": 11.4, "lowest_plasma_frequency_eV": 6.65, "highest_plasma_frequency_eV": 7.43, "resistivity_times_mean_free_path_along_best_axis_1e-16_ohm_m2": 10.2, "resistivity_times_mean_free_path_along_worst_axis_1e-16_ohm_m2": 12.5}, "ground_state": {"method": "r²SCAN", "program": "dft", "energy_above_hull_meV_per_atom": 22, "magnetic_order": "none"}, "notes_on_the_results": {"notes": ["The plasma frequency is 7.43 eV along c, 6.90 along a and 6.65 along b, with a root mean square of 7.00. On their own k-mesh, these sums have 0.30 states per eV and atom at the Fermi level.", "The resistivity times λ is 10.2 × 10⁻¹⁶ Ω m² along c, 11.9 along a and 12.5 along b, with a harmonic mean of 11.4.", "The remaining notes are on the crystal's structure and ground state.", "The crystal's relaxation began in space group C2/c with 14 atoms in the primitive cell, and ended within 0.03 Å of the higher symmetry of space group Cccm."]}, "run_times": {"this_property": ["r²SCAN single point with band energies, 17 runs (14 atoms, 192 k-points): from 20 s (bands at 85 k-points) to 2.5 min (bands at 546 k-points) on 16 vCPUs, summing to 17 min.", "BoltzTraP2, band interpolation and Boltzmann transport, 4 runs (14 atoms, 7 bands): from 15 s (583 irreducible k-points) to 25 s (1,639 irreducible k-points) on 4 vCPUs (AMD EPYC), summing to 75 s.", "BoltzTraP2, band interpolation and Boltzmann transport (14 atoms, 7 bands, 4,726 irreducible k-points): 67 s on 32 vCPUs (Intel Xeon).", "Together these used 5.2 vCPU-hours."]}}